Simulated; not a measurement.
{"what": "The passage of one Nb atom through monolayer 1H-TaS₂ with O in place of one S of the upper face.", "series": ["Metals through monolayer 1H-TaS₂ with O in place of one S of the upper face (the metal changes)", "Nb through openings in monolayer 1H-TaS₂ (the opening changes)", "Nb through sheets with O in place of one chalcogen of the upper face (the sheet changes)"], "method": "Plane-wave PAW DFT in our DFT code, with a smooth cutoff about 540 eV, Gaussian smearing of 0.1 eV, a dipole correction and a search for lower electronic states at each minimum and top. Structures, and every value that names no other method, are from rev-vdW-DF2 on a shifted 2×2 k-mesh, at its own lattice constant. The values of r²SCAN+rVV10, RPBE are single points at those structures, and not their own minima or saddles. RPBE has no dispersion. In our tests r²SCAN+rVV10 made cells of this sheet magnetic with no guest, which is probably false and makes that method's values noisy. Each value under energies includes the change that rev-vdW-DF2 gave on a shifted 4×4 k-mesh. The periodic cell is neutral, with one guest, and the sheet free-standing, with no substrate, metal film or field. Energies are static, with no zero-point or thermal terms, and with collinear spin and no spin–orbit coupling.", "search": "The learned potential PET-MAD-S 1.6 proposed the structures: it dropped the atom on up to ten spots of each face (or of one, where they're alike) and put it at 16 random places in the sheet, all within 2.5 Å of the defect's middle, and relaxed 14 ways through, of which 2 had their minima relaxed in DFT. The minima and tops given here were then relaxed in rev-vdW-DF2, with every atom free and the cell fixed, the tops by a climbing elastic band. The atom was also dropped into the widest channel in rev-vdW-DF2 itself. The path is the lowest over all those hops, which may be joined through copies by symmetry. Hops that looked far lower than the highest weren't climbed. No path was tried on which the atom stays behind in place of one of the sheet's, so a lower route may exist.", "lab_check": "The barriers are unchecked, as we found no measured one for a metal's passage through a known opening. Against related measurements, mostly on supported sheets or bulk crystals, r²SCAN+rVV10 missed two of our marks. Taking a top under the free atom's energy plus 0.3 eV as passable, it gave 4 of 5 reported outcomes (3 of them inferred with DFT's help), but not the only one that was blocked, Au at bilayer silica. For K on graphene it gave a binding 46% (0.46 eV) stronger, and a height just over 7% lower, than those on graphite, against marks of 25% and 7%. It met our marks on 6 bond lengths in graphene's holes (1.2% off on average; 4 are EXAFS fits of N-doped carbon powders) and on adatoms' sites and magnetism (5 of 6 right, but not Co's site).", "known_errors": "The search can miss a lower path or minimum. A second one, with other random starts and twice the effort, moved 5 of 58 random cases' barriers by over 0.1 eV: one down by 0.4 eV (53%), and four up by 8 to 14%. Another learned potential led DFT to a barrier over 0.1 eV lower in 2 of 27 (by 4 to 5%), and to such a deeper minimum in 1 of 28 (by 7% of its binding). Cells about twice as large moved 10 barriers by 0.05 eV on average (1.5% of their mean, but 45% of the smallest), and their binding energies by up to 7%, though the cases that depend most on the k-mesh weren't among them. In 4 cases VASP, on the same structures, differed by up to 0.02 eV in the barrier (at most 8%) and up to 0.13 eV in the binding energy (29% of that one).", "definitions": "A minimum counts if the guest has pulled none of the sheet's atoms from its place and lies within 3.3 Å of the defect's axis, or else only where no other was found. A landing is the lowest such one that an atom dropped from that side relaxed into, which can lie within the sheet, or at which the proposed paths stopped at over 2.1 Å from the middle on that side, if the way from there has the same top. A barrier is the path's top over that landing, so it leaves out the energy to get away again afterwards. The binding energy is the free atom's and the empty sheet's, less that of the deepest minimum that counts, which needn't lie on the path. A height is over the sheet's middle plane, as that lies about the atom. The solid metal is bcc Nb.", "empty_sheet": {"cell": "Ta16O1S31", "unstrained_lattice_constant_A": 3.325, "faces_are_alike": false, "widest_straight_channel_radius_to_the_nuclei_A": 1.86, "cell_moment_muB": {"rev-vdW-DF2": 0.0, "r²SCAN+rVV10": 0.16, "RPBE": 0.0}, "work_function_of_the_upper_face_eV": 6.12, "about": "This is the lowest form that was found from starts near the plain cut. One whose atoms have hopped to other sites could be lower.", "largest_move_as_the_opening_relaxed_A": 0.2}, "free_atom_moment_muB": {"rev-vdW-DF2": 5.0, "r²SCAN+rVV10": 5.0, "RPBE": 5.0}, "energies": {"barrier_from_above_eV": {"rev-vdW-DF2": 3.07, "r²SCAN+rVV10": 3.24, "RPBE": 3.06}, "barrier_from_below_eV": {"rev-vdW-DF2": 2.72, "r²SCAN+rVV10": 2.93, "RPBE": 2.81}, "binding_energy_eV": {"rev-vdW-DF2": 7.27, "r²SCAN+rVV10": 6.5, "RPBE": 6.16}, "top_over_the_free_atom_eV": {"rev-vdW-DF2": -4.2, "r²SCAN+rVV10": -3.26, "RPBE": -3.1}, "deepest_minimum_over_the_solid_metal_eV": {"rev-vdW-DF2": 0.07}, "top_over_the_solid_metal_eV": {"rev-vdW-DF2": 3.14}, "deepest_minimum_over_an_adatom_on_the_perfect_sheet_eV": {"rev-vdW-DF2": -0.39, "r²SCAN+rVV10": -0.57, "RPBE": -0.35}, "top_over_an_adatom_on_the_perfect_sheet_eV": {"rev-vdW-DF2": 2.68, "r²SCAN+rVV10": 2.68, "RPBE": 2.72}}, "agreement": {"barrier_from_above": "The 3 functionals span 0.18 eV (6% of rev-vdW-DF2's value), and agree on the sign.", "binding_energy": "The 3 functionals span 1.11 eV (15% of rev-vdW-DF2's value), and agree on the sign.", "top_over_the_free_atom": "The 3 functionals span 1.10 eV (26% of rev-vdW-DF2's value), and agree on the sign."}, "rates": {"about": "log₁₀ of the passages a second of an atom at the upper landing, by Arrhenius's law with an assumed, and not calculated, attempt frequency of 10¹³ per second. It leaves out getting away on the far side, and the atom's leaving by easier ways.", "at_100_C": {"rev-vdW-DF2": -28.5, "r²SCAN+rVV10": -30.8, "RPBE": -28.3, "spread_in_decades": 2.4}, "at_400_C": {"rev-vdW-DF2": -10.0, "r²SCAN+rVV10": -11.3, "RPBE": -9.9, "spread_in_decades": 1.3}}, "landing_from_above": {"height_A": 2.11, "nearest_neighbours_A": {"O": [1.95], "S": [2.34, 2.34], "Ta": [2.75, 2.77, 3.17]}, "guest_hirshfeld_moment_muB": 0.0, "guest_bader_charge_e": 1.26, "largest_move_of_a_sheet_atom_A": 0.19, "cell_moment_muB": {"rev-vdW-DF2": 0.0, "r²SCAN+rVV10": 2.13, "RPBE": 0.0}, "work_function_of_the_upper_face_eV": 5.36}, "landing_from_below": {"height_A": -2.26, "nearest_neighbours_A": {"S": [2.29, 2.29, 2.3], "Ta": [2.96, 2.96, 2.97]}, "guest_hirshfeld_moment_muB": 0.0, "guest_bader_charge_e": 1.16, "largest_move_of_a_sheet_atom_A": 0.33, "cell_moment_muB": {"rev-vdW-DF2": 0.0, "r²SCAN+rVV10": 0.43, "RPBE": 0.0}, "work_function_of_the_upper_face_eV": 6.0}, "top_of_the_path": {"height_A": -0.35, "nearest_neighbours_A": {"O": [2.01], "S": [2.31, 2.46, 2.48, 2.67], "Ta": [2.67, 2.68, 2.93, 3.18]}, "guest_hirshfeld_moment_muB": 0.0, "guest_bader_charge_e": 1.43, "sheet_bonds_opened": ["O–Ta from 2.07 to 4.06 Å", "S–Ta from 2.51 to 4.33 Å", "S–Ta from 2.50 to 3.07 Å"], "sheet_bonds_made": ["S–Ta from 4.21 to 2.63 Å"], "largest_move_of_a_sheet_atom_A": 1.75, "cell_moment_muB": {"rev-vdW-DF2": 0.0, "r²SCAN+rVV10": 0.78, "RPBE": 0.0}, "work_function_of_the_upper_face_eV": 5.78, "energy_of_bending_the_sheet_alone_eV": 5.34}, "path": {"about": "From above to below, in rev-vdW-DF2, without the finer mesh. Energies count from the landing from above, and the images' include the smearing's entropy.", "steps": [{"minimum_eV": 0.0, "height_A": 2.11, "nearest_neighbours_A": {"O": [1.95], "S": [2.34, 2.34], "Ta": [2.75, 2.77, 3.17]}}, {"hop": "climbed", "top_eV": 3.06, "images_height_A": [2.11, 1.97, 1.73, 0.84, 0.6, -0.35, -1.02, -1.63, -2.26], "images_eV": [0.0, 0.66, 0.39, 1.45, 2.0, 3.07, 2.72, 1.06, 0.36], "images_cell_moment_muB": [0, 0, 0, 0, 0, 0, 0, 0, 0], "its_dips_relaxed": [{"minimum_eV": 0.25, "height_A": 1.77, "nearest_neighbours_A": {"O": [1.94], "S": [2.35, 2.35], "Ta": [2.6, 3.3, 3.33, 3.48]}}]}, {"minimum_eV": 0.37, "height_A": -2.26, "nearest_neighbours_A": {"S": [2.29, 2.29, 2.3], "Ta": [2.96, 2.96, 2.97]}}], "crosses_this_far_from_the_axis_A": 1.3, "higher_paths_tops_eV": [3.13]}, "structures": {"about": "Cartesian positions in Å, from rev-vdW-DF2, of the guest and of 24 of the sheet's atoms about its way.", "cell": [[13.302, 0.0, 0.0], [-6.651, 11.52, 0.0], [0.0, 0.0, 17.0]], "empty": ["Ta -1.56 0.92 -0.04", "O 0.02 -0.03 0.97", "S 0.00 0.00 -1.77", "S -1.64 2.83 1.54", "S -1.69 2.88 -1.56", "Ta 1.69 -4.79 0.03", "Ta -0.03 -1.82 -0.04", "S 1.62 -2.82 1.55", "S 1.64 -2.88 -1.55", "Ta 1.55 0.95 -0.03", "S 3.25 0.01 1.54", "S 3.32 0.02 -1.54", "Ta 0.03 3.80 -0.02", "S 1.65 2.83 1.56", "S 1.69 2.87 -1.58", "Ta 3.33 -1.94 -0.01", "Ta 5.00 0.95 0.03", "Ta 3.31 3.86 0.02", "S -3.26 0.00 1.53", "S -3.33 0.02 -1.54", "Ta -1.70 -4.79 0.02", "Ta -3.29 -1.94 -0.02", "S -1.62 -2.84 1.56", "S -1.64 -2.90 -1.58"], "landing_from_above": ["Nb -0.02 1.45 2.09", "Ta -1.63 0.93 -0.09", "O 0.00 -0.20 1.04", "S 0.00 0.02 -1.73", "S -1.76 2.94 1.64", "S -1.65 2.90 -1.54", "Ta 1.62 -4.84 -0.03", "Ta 0.00 -1.92 -0.11", "S 1.62 -2.87 1.50", "S 1.68 -2.89 -1.61", "Ta 1.63 0.92 -0.08", "S 3.22 -0.01 1.59", "S 3.35 0.01 -1.57", "Ta 0.00 3.88 0.05", "S 1.75 2.92 1.64", "S 1.65 2.89 -1.53", "Ta 3.30 -1.90 -0.02", "Ta 4.95 0.95 0.05", "Ta 3.37 3.86 0.00", "S -3.21 -0.01 1.59", "S -3.35 0.01 -1.58", "Ta -1.63 -4.84 -0.03", "Ta -3.29 -1.90 -0.02", "S -1.62 -2.86 1.51", "S -1.68 -2.89 -1.61"], "landing_from_below": ["Nb 1.70 -0.98 -2.37", "Ta -1.62 0.93 0.00", "O 0.06 -0.03 0.82", "S -0.25 0.14 -1.93", "S -1.61 2.83 1.59", "S -1.73 2.90 -1.51", "Ta 1.68 -4.88 0.09", "Ta -0.05 -1.85 -0.15", "S 1.61 -2.78 1.47", "S 1.65 -3.14 -1.63", "Ta 1.58 0.96 -0.15", "S 3.21 -0.01 1.47", "S 3.55 0.15 -1.63", "Ta 0.01 3.80 -0.02", "S 1.64 2.79 1.52", "S 1.68 2.91 -1.64", "Ta 3.34 -1.93 -0.08", "Ta 5.06 0.99 0.09", "Ta 3.31 3.83 0.02", "S -3.25 -0.02 1.59", "S -3.37 0.05 -1.51", "Ta -1.66 -4.78 0.02", "Ta -3.28 -1.91 -0.02", "S -1.60 -2.82 1.52", "S -1.68 -2.91 -1.64"], "top_of_the_path": ["Nb 1.20 -0.49 -0.50", "Ta -1.62 0.94 -0.21", "O -0.36 -0.36 0.77", "S 0.14 0.67 -2.19", "S -1.54 2.78 1.34", "S -1.80 2.93 -1.75", "Ta 1.64 -4.88 0.25", "Ta -0.07 -2.42 0.84", "S 1.85 -3.09 2.02", "S 1.57 -2.82 -1.17", "Ta 2.38 1.77 -1.34", "S 2.95 0.09 1.16", "S 3.53 -0.33 -1.79", "Ta -0.10 3.95 -0.35", "S 1.62 2.75 0.86", "S 1.63 3.73 -2.26", "Ta 3.54 -2.12 0.17", "Ta 5.04 0.84 0.01", "Ta 3.43 4.04 -0.06", "S -3.22 0.10 1.57", "S -3.32 -0.08 -1.55", "Ta -1.62 -4.82 0.29", "Ta -3.41 -1.91 0.22", "S -1.97 -2.98 2.08", "S -1.55 -2.78 -1.13"]}, "run_times": ["relaxation with rev-vdW-DF2 in our DFT code (3 atoms): 9 s on 8 vCPUs (AMD EPYC).", "starting structures, relaxed by the learned potential PET-MAD-S 1.6 (48 atoms): 43 s on 4 vCPUs (AMD EPYC).", "rev-vdW-DF2 relaxations in our DFT code, with searches for lower electronic states, 14 runs (48 to 49 atoms): 152 to 530 s each on 16 vCPUs (AMD EPYC, Intel Xeon).", "a search for resting places and paths, by the learned potential PET-MAD-S 1.6 (49 atoms): 1,593 s on 8 vCPUs (AMD EPYC).", "rev-vdW-DF2 climbing elastic band in our DFT code, with a search for lower electronic states at its top, 4 runs (49 atoms): 551 to 1,905 s each on 16 vCPUs (AMD EPYC, Intel Xeon).", "single points in our DFT code, with searches for lower electronic states, by rev-vdW-DF2, r²SCAN+rVV10, RPBE, 5 runs (1 to 49 atoms): 338 to 3,024 s each on 16 vCPUs (AMD EPYC, Intel Xeon).", "single points in our DFT code, with searches for lower electronic states, by rev-vdW-DF2 (48 atoms): 349 s on 16 vCPUs (Intel Xeon).", "rev-vdW-DF2 relaxation of the solid metal in our DFT code (1 atoms): 56 s on 8 vCPUs (Intel Xeon)."]}